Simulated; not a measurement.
{"material": "CoAl(110) on HfO₂(210) (polar orthorhombic hafnia structure)", "family": "metal films on oxides and halides", "design": {"metal": "CoAl(110)", "substrate": "o-HfO2(210)"}, "interface": "CoAl(110) on HfO₂(210) (polar orthorhombic hafnia structure)", "metal_structure": "caesium chloride", "model": "A clean film on a clean face, at 0 K. It is strained to a common cell with at least six of its atoms to a layer, and never to a smaller one or a multiple of that, even where the two lattices match, so it usually meets the face at many different sites. The work of adhesion is the work to part them, or twice the metal's surface energy if that is less. The contact angle follows from it by the Young–Dupré equation.", "method": "r²SCAN+rVV10 with PAW at 450 eV, in the DFT code. The learned potential PET-MAD searched for the face's reconstruction and the film's placing, and DFT relaxed the lowest that it found, with the ceramic's lower half held and the film's outer layers rigid. There is no dipole correction. Each material's crystal and surface energy, and an insulator's band edges, were calculated once beforehand, and aren't among this design's timed runs.", "check_against_measurements": {"summary": "The work of adhesion was compared with published wetting, mostly read at second hand (Harding 1970, Ogino 1973, Li 1992, Gladkikh 2015, and others). Nearly all is of liquid drops, whose works were divided by 0.78, the median ratio of the liquids' measured tensions to the calculated surface energies. On 46 pairs, changes were 0.73 J/m² off, against 0.84 for predicting none, but changes of substrate alone were no better than predicting none, and Fe, Co and Ni on silica came out about 1 J/m² too low. So the least change is supported only for a change of metal. A single contact angle, fitted to all pairs, does better, at 0.60. Pairs that reacted in the laboratory were left out, though some are allowed here, such as Ti on MgO. The angle was not scored, and the height and the barrier are unchecked. Three pairs that were found later, on Y₂O₃ and BaTiO₃, were missed by 0.4 to 0.6 J/m², and leave those figures nearly as they are. Only 16 of the listed crystals were compared, so the rest are unchecked, as are films of Sb, Bi and compounds.", "properties": {"work of adhesion": {"bar": "missed, with an error in a change of 0.73 J/m² where at most 0.45 was allowed, and 73% of signs right where 80% were needed", "least_change_taken_as_resolved": "0.8 J/m²"}}, "failed": {"a work of adhesion's change between two substrates": "an error in a change of 0.68 J/m², against a bar of 0.45 and 0.60 for predicting no change"}}, "warnings": ["The film is perfectly ordered, and none of its elements is let gather at a face. Its contact angle is only formal."], "work_of_adhesion_J_per_m2": 1.36, "work_to_part_J_per_m2": 1.36, "work_to_part_before_sides_relax_J_per_m2": 2.21, "work_to_part_by_PET_MAD_J_per_m2": 1.03, "contact_angle_degrees": 119, "metal_surface_energy_J_per_m2": 2.67, "ceramic_surface_energy_mean_of_both_faces_J_per_m2": 1.91, "first_layer_above_highest_ceramic_atom_angstrom": 1.66, "first_layer_to_nearest_ceramic_atom": {"Al–O": {"least_angstrom": 1.91, "mean_angstrom": 2.45}, "Al–Hf": {"least_angstrom": 2.7, "mean_angstrom": 3.14}, "Co–O": {"least_angstrom": 2.07, "mean_angstrom": 2.62}, "Co–Hf": {"least_angstrom": 2.44, "mean_angstrom": 3.1}}, "in_the_top_angstrom_of_a_cell_of_the_bare_face": "4 O and 2 Hf", "area_angstrom2": 114.2, "film_principal_strains": [0.0536, -0.0349], "angle_as_laid_between_film_shortest_in_plane_bond_and_face_shortest_repeat_degrees": 0.0, "k_mesh": [5, 1, 1], "electron_barrier_with_HSE06_edges_eV": 2.29, "ceramic_HSE06_gap_on_its_mesh_eV": 6.14, "barrier_range_over_the_middle_atoms_eV": 0.74, "barrier_definition": "The bulk's HSE06 conduction edge, lined up on the electrostatic potential at the slab's middle atoms, less the slab's r²SCAN+rVV10 Fermi level. The range is the span of those atoms' line-ups. That span is between single sites of a thin, relaxed slab, and isn't the mean's error. In 173 test designs the innermost atoms alone moved the mean by at most about 0.25 eV.", "bulk_HSE06_and_r2SCAN_edges_seconds_on_16_CPUs": 103, "crystals": ["HfO₂ is indexed in Pca21, with a = 5.230 Å, b = 5.018 Å, c = 5.045 Å, as DFT relaxed it. It started from the Materials Project's entry mp-685097, which PET-MAD relaxed first.", "CoAl is indexed in Pm-3m, with a = 2.818 Å, as DFT relaxed it. It started from the Materials Project's entry mp-284, which PET-MAD relaxed first."], "structure_relaxed_by_PET_MAD": {"cell_angstrom": [[0.0, 5.045, 0.0], [-22.634, 0.0, 0.0], [0.0, 0.0, 27.583]], "elements": ["O", "O", "Hf", "Hf", "Hf", "Hf", "O", "O", "O", "O", "O", "O", "O", "O", "O", "O", "O", "O", "Hf", "Hf", "Hf", "Hf", "O", "O", "O", "O", "Hf", "Hf", "Hf", "Hf", "O", "O", "O", "O", "O", "O", "O", "O", "O", "O", "O", "O", "Hf", "Hf", "Hf", "Hf", "O", "O", "O", "O", "Hf", "Hf", "Hf", "Hf", "O", "O", "O", "O", "O", "O", "O", "O", "O", "O", "O", "O", "Hf", "Hf", "Hf", "Hf", "O", "O", "O", "O", "Hf", "Hf", "Hf", "Hf", "O", "O", "O", "O", "O", "O", "O", "O", "O", "O", "O", "O", "Hf", "Hf", "Hf", "Hf", "O", "O", "Al", "Al", "Al", "Al", "Al", "Al", "Al", "Al", "Al", "Al", "Co", "Co", "Co", "Co", "Co", "Co", "Co", "Co", "Co", "Co", "Al", "Al", "Al", "Al", "Al", "Al", "Al", "Al", "Al", "Al", "Co", "Co", "Co", "Co", "Co", "Co", "Co", "Co", "Co", "Co", "Al", "Al", "Al", "Al", "Al", "Al", "Al", "Al", "Al", "Al", "Co", "Co", "Co", "Co", "Co", "Co", "Co", "Co", "Co", "Co", "Al", "Al", "Al", "Al", "Al", "Al", "Al", "Al", "Al", "Al", "Co", "Co", "Co", "Co", "Co", "Co", "Co", "Co", "Co", "Co"], "positions_angstrom": [[-1.118, 0.884, 5.508], [-12.435, 0.884, 5.508], [-11.105, 2.067, 6.302], [-22.422, 2.067, 6.302], [-5.376, 0.134, 6.146], [-16.693, 0.134, 6.146], [-6.917, 1.157, 5.5], [-18.234, 1.157, 5.5], [-3.79, 1.349, 6.277], [-15.107, 1.349, 6.277], [-3.675, 3.916, 6.505], [-14.992, 3.916, 6.505], [-9.489, 0.938, 6.467], [-20.806, 0.938, 6.467], [-9.478, 3.449, 6.583], [-20.796, 3.449, 6.583], [-6.132, 3.438, 6.861], [-17.449, 3.438, 6.861], [-7.842, 2.287, 6.874], [-19.159, 2.287, 6.874], [-2.191, 0.112, 7.008], [-13.508, 0.112, 7.008], [-0.951, 3.43, 7.223], [-12.268, 3.43, 7.223], [-5.636, 0.897, 7.959], [-16.953, 0.897, 7.959], [-4.301, 2.605, 7.928], [-15.618, 2.605, 7.928], [-9.731, 4.888, 8.193], [-21.048, 4.888, 8.193], [-0.27, 0.979, 8.012], [-11.587, 0.979, 8.012], [-8.145, 1.214, 8.583], [-19.462, 1.214, 8.583], [-8.065, 3.75, 8.79], [-19.382, 3.75, 8.79], [-2.804, 1.268, 8.686], [-14.121, 1.268, 8.686], [-2.764, 3.77, 8.994], [-14.081, 3.77, 8.994], [-10.512, 3.242, 9.258], [-21.829, 3.242, 9.258], [-1.077, 2.526, 9.221], [-12.394, 2.526, 9.221], [-6.578, 0.004, 9.523], [-17.895, 0.004, 9.523], [-5.469, 3.215, 9.529], [-16.786, 3.215, 9.529], [-10.015, 0.738, 10.228], [-21.329, 0.748, 10.231], [-8.832, 2.487, 10.291], [-20.164, 2.488, 10.29], [-2.973, 0.007, 10.587], [-14.274, 0.028, 10.56], [-4.852, 0.725, 10.578], [-16.147, 0.736, 10.55], [-1.341, 1.267, 10.853], [-12.633, 1.278, 10.854], [-1.218, 3.782, 11.168], [-12.52, 3.788, 11.164], [-7.315, 1.227, 11.005], [-18.61, 1.24, 11.032], [-7.262, 3.734, 11.196], [-18.572, 3.756, 11.231], [-3.698, 3.409, 11.782], [-15.029, 3.443, 11.853], [-5.564, 2.479, 11.536], [-16.909, 2.444, 11.557], [-10.983, 0.022, 11.83], [-22.372, 0.056, 11.824], [-9.728, 3.428, 11.953], [-21.084, 3.448, 11.907], [-3.083, 0.832, 12.685], [-14.339, 0.811, 12.628], [-1.951, 2.591, 12.787], [-13.149, 2.515, 12.716], [-7.496, 4.925, 12.809], [-18.788, 4.958, 12.85], [-9.226, 0.947, 12.805], [-20.543, 0.96, 12.829], [-5.942, 1.107, 13.129], [-17.091, 0.972, 13.12], [-5.89, 3.619, 13.259], [-17.231, 3.518, 13.323], [-0.369, 1.338, 13.238], [-11.641, 1.288, 13.269], [-0.42, 3.772, 13.742], [-11.675, 3.712, 13.809], [-8.508, 4.072, 14.455], [-19.781, 3.933, 14.43], [-9.99, 2.482, 13.848], [-21.401, 2.573, 13.735], [-4.45, 4.892, 13.78], [-15.584, 4.634, 13.628], [-3.075, 3.257, 14.45], [-14.256, 3.118, 14.434], [-9.499, 4.884, 15.94], [-29.867, 6.331, 16.128], [-11.864, 3.55, 15.834], [-16.47, 5.496, 16.212], [-14.117, 6.92, 15.916], [-18.65, 3.832, 15.947], [-23.101, 5.87, 15.932], [-20.842, 7.341, 16.356], [-25.355, 4.304, 16.029], [-27.678, 7.824, 16.084], [-11.809, 6.03, 16.107], [-9.575, 7.312, 16.261], [-14.28, 4.473, 16.031], [-18.654, 6.391, 16.267], [-16.456, 8.005, 16.219], [-20.856, 4.939, 16.103], [-25.341, 6.809, 16.064], [-22.994, 3.311, 15.977], [-27.612, 5.324, 16.2], [-29.95, 3.73, 16.108], [-10.735, 6.633, 18.13], [-8.426, 3.121, 18.119], [-12.961, 5.142, 18.015], [-17.492, 7.155, 18.14], [-15.225, 3.637, 18.092], [-19.759, 5.616, 18.139], [-24.269, 7.67, 18.023], [-22.02, 4.119, 18.059], [-26.517, 6.151, 18.099], [-28.817, 4.606, 18.098], [-10.693, 4.118, 18.044], [-8.441, 5.622, 18.114], [-12.98, 7.693, 18.015], [-17.514, 4.617, 18.145], [-15.2, 6.156, 18.092], [-19.731, 3.141, 18.159], [-24.273, 5.15, 18.051], [-22.054, 6.613, 18.134], [-26.525, 3.612, 18.095], [-28.802, 7.149, 18.134], [-9.569, 4.88, 20.09], [-29.94, 6.394, 20.09], [-11.833, 3.367, 20.09], [-16.359, 5.385, 20.09], [-14.096, 6.898, 20.09], [-18.623, 3.872, 20.09], [-23.15, 5.889, 20.09], [-20.886, 7.403, 20.09], [-25.413, 4.376, 20.09], [-27.676, 7.907, 20.09], [-11.833, 5.89, 20.09], [-9.569, 7.403, 20.09], [-14.096, 4.376, 20.09], [-18.623, 6.394, 20.09], [-16.36, 7.907, 20.09], [-20.886, 4.88, 20.09], [-25.413, 6.898, 20.09], [-23.15, 3.367, 20.09], [-27.676, 5.385, 20.09], [-29.94, 3.872, 20.09], [-10.701, 6.646, 22.083], [-8.438, 3.115, 22.083], [-12.964, 5.133, 22.083], [-17.491, 7.151, 22.083], [-15.228, 3.619, 22.083], [-19.755, 5.637, 22.083], [-24.281, 7.655, 22.083], [-22.018, 4.124, 22.083], [-26.545, 6.142, 22.083], [-28.808, 4.628, 22.083], [-10.701, 4.124, 22.083], [-8.438, 5.637, 22.083], [-12.964, 7.655, 22.083], [-17.491, 4.628, 22.083], [-15.228, 6.142, 22.083], [-19.755, 3.115, 22.083], [-24.281, 5.133, 22.083], [-22.018, 6.646, 22.083], [-26.545, 3.619, 22.083], [-28.808, 7.151, 22.083]]}, "structure_relaxed_by_DFT": {"cell_angstrom": [[0.0, 5.045, 0.0], [-22.634, 0.0, 0.0], [0.0, 0.0, 27.583]], "elements": ["O", "O", "Hf", "Hf", "Hf", "Hf", "O", "O", "O", "O", "O", "O", "O", "O", "O", "O", "O", "O", "Hf", "Hf", "Hf", "Hf", "O", "O", "O", "O", "Hf", "Hf", "Hf", "Hf", "O", "O", "O", "O", "O", "O", "O", "O", "O", "O", "O", "O", "Hf", "Hf", "Hf", "Hf", "O", "O", "O", "O", "Hf", "Hf", "Hf", "Hf", "O", "O", "O", "O", "O", "O", "O", "O", "O", "O", "O", "O", "Hf", "Hf", "Hf", "Hf", "O", "O", "O", "O", "Hf", "Hf", "Hf", "Hf", "O", "O", "O", "O", "O", "O", "O", "O", "O", "O", "O", "O", "Hf", "Hf", "Hf", "Hf", "O", "O", "Al", "Al", "Al", "Al", "Al", "Al", "Al", "Al", "Al", "Al", "Co", "Co", "Co", "Co", "Co", "Co", "Co", "Co", "Co", "Co", "Al", "Al", "Al", "Al", "Al", "Al", "Al", "Al", "Al", "Al", "Co", "Co", "Co", "Co", "Co", "Co", "Co", "Co", "Co", "Co", "Al", "Al", "Al", "Al", "Al", "Al", "Al", "Al", "Al", "Al", "Co", "Co", "Co", "Co", "Co", "Co", "Co", "Co", "Co", "Co", "Al", "Al", "Al", "Al", "Al", "Al", "Al", "Al", "Al", "Al", "Co", "Co", "Co", "Co", "Co", "Co", "Co", "Co", "Co", "Co"], "positions_angstrom": [[-1.118, 0.884, 5.508], [-12.435, 0.884, 5.508], [-11.105, 2.067, 6.302], [-22.422, 2.067, 6.302], [-5.376, 0.134, 6.146], [-16.693, 0.134, 6.146], [-6.917, 1.157, 5.5], [-18.234, 1.157, 5.5], [-3.79, 1.349, 6.277], [-15.107, 1.349, 6.277], [-3.675, 3.916, 6.505], [-14.992, 3.916, 6.505], [-9.489, 0.938, 6.467], [-20.806, 0.938, 6.467], [-9.478, 3.449, 6.583], [-20.796, 3.449, 6.583], [-6.132, 3.438, 6.861], [-17.449, 3.438, 6.861], [-7.842, 2.287, 6.874], [-19.159, 2.287, 6.874], [-2.191, 0.112, 7.008], [-13.508, 0.112, 7.008], [-0.951, 3.43, 7.223], [-12.268, 3.43, 7.223], [-5.636, 0.897, 7.959], [-16.953, 0.897, 7.959], [-4.301, 2.605, 7.928], [-15.618, 2.605, 7.928], [-9.731, 4.888, 8.193], [-21.048, 4.888, 8.193], [-0.27, 0.979, 8.012], [-11.587, 0.979, 8.012], [-8.145, 1.214, 8.583], [-19.462, 1.214, 8.583], [-8.065, 3.75, 8.79], [-19.382, 3.75, 8.79], [-2.804, 1.268, 8.686], [-14.121, 1.268, 8.686], [-2.764, 3.77, 8.994], [-14.081, 3.77, 8.994], [-10.512, 3.242, 9.258], [-21.829, 3.242, 9.258], [-1.077, 2.526, 9.221], [-12.394, 2.526, 9.221], [-6.578, 0.004, 9.523], [-17.895, 0.004, 9.523], [-5.469, 3.215, 9.529], [-16.786, 3.215, 9.529], [-10.011, 0.732, 10.209], [-21.315, 0.737, 10.21], [-8.828, 2.483, 10.304], [-20.164, 2.483, 10.302], [-2.966, 0.017, 10.596], [-14.266, 0.027, 10.578], [-4.849, 0.721, 10.55], [-16.141, 0.726, 10.53], [-1.317, 1.254, 10.823], [-12.622, 1.269, 10.832], [-1.212, 3.78, 11.127], [-12.507, 3.78, 11.146], [-7.313, 1.229, 10.988], [-18.604, 1.251, 11.013], [-7.244, 3.74, 11.192], [-18.556, 3.77, 11.221], [-3.701, 3.418, 11.767], [-15.017, 3.428, 11.835], [-5.562, 2.478, 11.542], [-16.906, 2.446, 11.559], [-10.973, 0.017, 11.837], [-22.37, 0.054, 11.834], [-9.694, 3.45, 11.928], [-21.045, 3.469, 11.89], [-3.071, 0.85, 12.653], [-14.33, 0.8, 12.609], [-1.945, 2.61, 12.771], [-13.144, 2.518, 12.714], [-7.498, 4.911, 12.818], [-18.789, 4.959, 12.853], [-9.214, 0.965, 12.768], [-20.534, 0.982, 12.79], [-5.92, 1.078, 13.072], [-17.075, 0.964, 13.071], [-5.898, 3.593, 13.274], [-17.221, 3.51, 13.312], [-0.36, 1.374, 13.207], [-11.639, 1.294, 13.241], [-0.386, 3.819, 13.632], [-11.668, 3.72, 13.765], [-8.554, 4.061, 14.421], [-19.777, 3.934, 14.393], [-9.989, 2.486, 13.839], [-21.396, 2.594, 13.726], [-4.441, 4.877, 13.757], [-15.585, 4.63, 13.62], [-3.012, 3.328, 14.408], [-14.236, 3.139, 14.412], [-9.53, 4.883, 15.944], [-29.894, 6.329, 16.119], [-11.864, 3.542, 15.838], [-16.482, 5.489, 16.205], [-14.133, 6.928, 15.918], [-18.666, 3.834, 15.938], [-23.114, 5.864, 15.964], [-20.861, 7.33, 16.357], [-25.39, 4.324, 16.022], [-27.697, 7.847, 16.093], [-11.83, 6.032, 16.094], [-9.593, 7.289, 16.238], [-14.283, 4.476, 16.016], [-18.662, 6.401, 16.225], [-16.473, 7.997, 16.192], [-20.864, 4.937, 16.072], [-25.342, 6.82, 16.051], [-23.019, 3.304, 16.013], [-27.64, 5.339, 16.166], [-29.976, 3.734, 16.071], [-10.74, 6.622, 18.116], [-8.434, 3.111, 18.096], [-12.966, 5.138, 18.004], [-17.499, 7.149, 18.118], [-15.235, 3.631, 18.071], [-19.757, 5.609, 18.111], [-24.283, 7.66, 18.019], [-22.02, 4.112, 18.049], [-26.528, 6.144, 18.071], [-28.823, 4.598, 18.074], [-10.699, 4.111, 18.029], [-8.45, 5.607, 18.097], [-12.982, 7.687, 17.991], [-17.519, 4.611, 18.125], [-15.202, 6.153, 18.073], [-19.733, 3.137, 18.136], [-24.28, 5.131, 18.04], [-22.06, 6.603, 18.131], [-26.532, 3.609, 18.078], [-28.816, 7.143, 18.113], [-9.574, 4.872, 20.075], [-29.944, 6.385, 20.075], [-11.837, 3.358, 20.075], [-16.364, 5.376, 20.075], [-14.1, 6.89, 20.075], [-18.627, 3.863, 20.075], [-23.154, 5.881, 20.075], [-20.89, 7.394, 20.075], [-25.417, 4.368, 20.075], [-27.681, 7.899, 20.075], [-11.837, 5.881, 20.075], [-9.574, 7.394, 20.075], [-14.1, 4.368, 20.075], [-18.627, 6.385, 20.075], [-16.364, 7.899, 20.075], [-20.891, 4.872, 20.075], [-25.417, 6.89, 20.075], [-23.154, 3.358, 20.075], [-27.681, 5.376, 20.075], [-29.944, 3.863, 20.075], [-10.705, 6.638, 22.067], [-8.442, 3.106, 22.067], [-12.969, 5.124, 22.067], [-17.495, 7.142, 22.067], [-15.232, 3.611, 22.067], [-19.759, 5.629, 22.067], [-24.286, 7.647, 22.067], [-22.022, 4.115, 22.067], [-26.549, 6.133, 22.067], [-28.812, 4.62, 22.067], [-10.705, 4.115, 22.067], [-8.442, 5.629, 22.067], [-12.969, 7.647, 22.067], [-17.495, 4.62, 22.067], [-15.232, 6.133, 22.067], [-19.759, 3.106, 22.067], [-24.286, 5.124, 22.067], [-22.022, 6.638, 22.067], [-26.549, 3.611, 22.067], [-28.812, 7.142, 22.067]]}, "run_times": ["search of a film's placings with PET-MAD (176 atoms): 351 s on 16 vCPUs (AMD EPYC).", "r²SCAN+rVV10 relaxation of a slab, 5 runs (80 to 176 atoms): 72 to 758 s each on 16 vCPUs (AMD EPYC).", "r²SCAN+rVV10 levels of a slab (176 atoms): 115 s on 16 vCPUs (AMD EPYC)."]}